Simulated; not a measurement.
{"formula": "NaIO3", "space_group": "Pnma", "property": "Seebeck coefficient against doping and temperature", "of": {"carriers": "electrons"}, "method": {"name": "Boltzmann equation at a constant relaxation time, on HSE06's bands with spin–orbit coupling, as our own script fitted them to its levels and r²SCAN's", "program": "The DFT code and BoltzTraP2 26.3.1", "known_error": "In our only tests with gaps over 1 eV in r²SCAN, on three oxides and TiCoSb, whose gaps reach 2.2 eV, it fell short of all 14 measured coefficients, typically by a third."}, "notes": ["BoltzTraP2 interpolated the bands from 137 k-points that symmetry leaves distinct, and misses further points near the edges by about 2 meV.", "Each mass is that of one parabolic band with as many electrons and the same conductivity or Seebeck coefficient.", "The values without an axis are for grains of all orientations side by side.", "While one sign of carrier conducts, the coefficient depends on how the relaxation time changes with energy, and not on its length. The second set of values has scattering in proportion to the density of states, which in doped crystals missed measurements by more, nearly always falling short, and sometimes had the wrong sign.", "The highest power factor is sought among the dopings of 10¹⁷ to 10²¹ per cm³ that give the coefficient the carriers' own sign, and leave the Fermi level within 0.5 eV of the gap.", "Doping only moves the Fermi level in the static crystal's bands, which is crude at 10²¹ per cm³. Phonon drag and polarons are left out, and whether the crystal can be so doped or so heated isn't calculated.", "The remaining notes are on the crystal's structure and ground state.", "The gap in r²SCAN is typically 20 to 30% too narrow, by our tests."], "values": {"net_doping_per_cm3": [1e+18, 1e+19, 1e+20, 1e+21], "seebeck_coefficient_microvolt_per_K": {"300 K": [-603, -406, -214, -69], "600 K": [-693, -495, -300, -124], "900 K": [-742, -544, -347, -159]}, "seebeck_coefficient_with_scattering_by_density_of_states_microvolt_per_K": {"300 K": [-552, -354, -168, -33], "600 K": [-638, -440, -245, -74], "900 K": [-689, -490, -294, -113]}, "seebeck_coefficient_by_axis_microvolt_per_K": {"a": {"300 K": [-610, -412, -221, -80], "600 K": [-711, -513, -318, -146], "900 K": [-766, -567, -370, -183]}, "b": {"300 K": [-598, -401, -210, -61], "600 K": [-681, -483, -287, -107], "900 K": [-725, -526, -329, -139]}, "c": {"300 K": [-605, -407, -216, -68], "600 K": [-692, -493, -297, -118], "900 K": [-737, -539, -341, -152]}}, "conductivity_over_relaxation_time_1e18_per_ohm_m_s": {"300 K": [0.02, 0.2, 2.0, 18], "600 K": [0.018, 0.18, 1.8, 16], "900 K": [0.016, 0.16, 1.6, 14]}, "conductivity_over_relaxation_time_by_axis_1e18_per_ohm_m_s": {"a": {"300 K": [0.018, 0.18, 1.8, 18], "600 K": [0.018, 0.18, 1.8, 18], "900 K": [0.018, 0.18, 1.8, 17]}, "b": {"300 K": [0.029, 0.29, 2.9, 24], "600 K": [0.025, 0.25, 2.5, 20], "900 K": [0.021, 0.21, 2.0, 17]}, "c": {"300 K": [0.012, 0.12, 1.2, 11], "600 K": [0.011, 0.11, 1.1, 9.7], "900 K": [0.0096, 0.096, 0.95, 8.4]}}, "fermi_level_above_the_conduction_band_bottom_eV": {"300 K": [-0.12, -0.06, 0.01, 0.14], "600 K": [-0.29, -0.17, -0.05, 0.12], "900 K": [-0.49, -0.31, -0.13, 0.09]}, "conductivity_mass_in_electron_masses": {"300 K": [1.4, 1.4, 1.4, 1.6], "600 K": [1.6, 1.6, 1.6, 1.8], "900 K": [1.8, 1.8, 1.8, 2.0]}, "seebeck_mass_in_electron_masses": {"300 K": [2.3, 2.3, 2.3, 2.4], "600 K": [2.4, 2.4, 2.4, 2.4], "900 K": [2.3, 2.3, 2.3, 2.2]}, "highest_power_factor_over_relaxation_time_1e10_W_per_m_K2_s": {"300 K": 10, "600 K": 26, "900 K": 37}, "doping_at_that_power_factor_per_cm3": {"300 K": 3e+20, "600 K": 7e+20, "900 K": 9e+20}, "seebeck_coefficient_at_that_power_factor_microvolt_per_K": {"300 K": -136, "600 K": -152, "900 K": -168}, "gap_of_these_bands_eV": 5.06}, "structure": {"cell": {"a": 6.4, "b": 8.066, "c": 5.726}, "sites": [["Na", "4a", 0, 0, 0], ["I", "4c", 0.0108, 0.25, 0.4887], ["O", "4c", 0.0938, 0.25, 0.7904], ["O", "8d", 0.1654, 0.0823, 0.3643]], "relaxed_in": "r²SCAN", "starting_structure": "a measured one from the Crystallography Open Database"}, "ground_state": {"method": "r²SCAN", "program": "dft", "energy_above_hull_meV_per_atom": 0, "magnetic_order": "none"}, "notes_on_the_results": {"notes": ["The bands are r²SCAN's, corrected by a fit to HSE06's own levels at 62 k-points. Near the edges the fit misses a point that is left out of it by about 21 meV, on average.", "The bands have a gap of 5.06 eV, against a gap of 4.14 eV in r²SCAN with spin–orbit coupling.", "Within 0.3 eV of their bottom, the conduction bands have minima at the zone-boundary point k = (0, 0.5, 0.5) (one valley, shared by 2 bands). Here k is in the reciprocal axes of the conventional cell. Near the valence band's top the fit misses one of HSE06's own levels by 115 meV. Valleys with a barrier of under 15 meV between them count as one."]}, "run_times": {"this_property": ["r²SCAN+SOC single point with band energies, 5 runs (20 atoms, 36 k-points): from 9 s (bands at 8 k-points) to 90 s (bands at 83 k-points) on 16 vCPUs, summing to 3.0 min.", "Gaussian-process model of a hybrid's correction to the bands, 5 runs: 1 to 3 s each on 4 vCPUs (AMD EPYC), summing to 10 s.", "HSE06+SOC single point with band energies, 8 runs (20 atoms, 18 k-points, light settings): from 76 s (bands at 6 k-points) to 2.0 min (bands at 9 k-points) on 32 vCPUs (Intel Xeon), summing to 13 min.", "BoltzTraP2, band interpolation and Boltzmann transport (20 atoms, 18 bands, 137 irreducible k-points): 5 s on 4 vCPUs (AMD EPYC).", "BoltzTraP2, band interpolation and search for valleys (20 atoms, 18 bands, 137 irreducible k-points): 3 s on 4 vCPUs (AMD EPYC).", "Together these used 7.7 vCPU-hours."]}}